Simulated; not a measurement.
{"formula": "Cu2MoSe4", "space_group": "I-42m", "property": "one free layer's structure and bands, and the energy to peel it off the crystal", "method": {"name": "r²SCAN+rVV10, with HSE06 for the gap that is marked so", "program": "dft", "known_error": "In our tests its exfoliation energies lay within the wide scatter of measurements for three crystals and 35% under the one measurement for a fourth, the gaps of 11 monolayers were on average a fifth narrower than tunnelling spectra give on a substrate (which itself narrows them), and the ionisation energies of three dichalcogenides were within 0.15 eV of the usual values on a substrate, so that with the narrow gaps their affinities came out 0.4 to 0.6 eV too large, while wide-gap BN's ionisation energy was 1.5 eV too small. Those tests were all without HSE06."}, "notes": ["The layer's values leave out spin–orbit coupling.", "The shortest contact between the crystal's layers is Se–Se.", "The layer was relaxed with about 14 Å of vacuum between its images, keeping its symmetry, and wasn't tested for distortions or unstable vibrations. Its cell is converged to about 0.3% by its stress, with any steps made between relaxations in fixed cells.", "The space group and the ground state are the bulk crystal's, as are the sizes of the errors in the later notes, though their warnings about the method hold for the layer too.", "The remaining notes are on the crystal's structure and ground state.", "r²SCAN+rVV10 puts Cu's and Ag's filled d levels too high, so such a compound's gap is typically 0.6 to 1.1 eV too narrow, and can close."], "caution": "Some of these results are doubtful; see the notes after them.", "values": {"exfoliation_energy_meV_per_Å2": 21.0, "exfoliation_energy_meV_per_atom": 91, "layer_band_gap_eV": 1.08, "layer_gap_is_direct": false, "layer_least_direct_gap_eV": 1.48, "layer_valence_top_at": "M", "layer_conduction_bottom_at": "Γ", "layer_band_gap_hse06_eV": 1.65, "layer_ionisation_energy_eV": 5.44, "layer_electron_affinity_eV": 4.36, "layer_magnetic_order": "none", "layer_thickness_between_outermost_nuclei_Å": 2.8, "layer_strain_when_freed_percent": 0.0, "layer_spacing_in_the_crystal_Å": 5.37, "shortest_contact_between_layers_Å": 3.75}, "structure": {"free_layer": {"layer_group_in_its_standard_setting": "p-42m", "cell": {"a": 5.502, "b": 5.502, "gamma": 90.0}, "columns": ["element", "x", "y", "height_Å"], "atoms": [["Cu", 0.0, 0.5, 0.0], ["Cu", 0.5, 0.0, 0.0], ["Mo", 0.5, 0.5, 0.0], ["Se", 0.2558, 0.7442, -1.402], ["Se", 0.7442, 0.2558, -1.402], ["Se", 0.2558, 0.2558, 1.402], ["Se", 0.7442, 0.7442, 1.402]], "relaxed_in": "r²SCAN+rVV10"}, "bulk_crystal": {"cell": {"a": 5.502, "c": 10.731}, "sites": [["Cu", "4c", 0, 0.5, 0], ["Mo", "2a", 0, 0, 0], ["Se", "8i", 0.2442, 0.2442, 0.1309]], "relaxed_in": "r²SCAN+rVV10", "starting_structure": "a calculated one, made by putting other elements into a structure from the Materials Project or the Crystallography Open Database and relaxing it with the learned potential PET-OMat"}}, "ground_state": {"method": "r²SCAN+rVV10", "program": "dft", "energy_above_hull_meV_per_atom": 37, "magnetic_order": "none"}, "notes_on_the_results": {"notes": ["Where the edges lie is less sure than the gap, since other valleys may come close.", "In HSE06, by the DFT code, at the same positions and without spin–orbit coupling, the layer's gap is 1.65 eV, indirect by 0.46 eV. The crystal's gap in HSE06 is 1.53 eV."]}, "run_times": {"this_property": ["r²SCAN+rVV10 single point, 7 runs (7 atoms): from 9 s (16 k-points, cell with vacuum) to 41 s (252 k-points) on 4 vCPUs (AMD EPYC), summing to 2.8 min.", "r²SCAN+rVV10 relaxation in a fixed cell, 2 runs (7 atoms, 36 k-points, cell with vacuum, 4 steps): 17 to 18 s each on 4 vCPUs (AMD EPYC).", "r²SCAN+rVV10 single point with band energies, 2 runs (7 atoms, 16 k-points, cell with vacuum): 14 s (bands at 9 k-points) and 26 s (bands at 24 k-points) on 4 vCPUs (AMD EPYC).", "HSE06 single point with band energies (7 atoms, 36 k-points, bands at 2 k-points): 33 s on 32 vCPUs (AMD EPYC).", "HSE06 single point with band energies (7 atoms, 5×5×5 k-mesh, bands at 5 k-points): 53 s on 16 vCPUs (AMD EPYC).", "Together these used 48 vCPU-minutes."]}}